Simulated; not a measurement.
{"formula": "BN", "space_group": "P6_3/mmc", "property": "point defect", "of": {"defect": "Au on B's site"}, "method": {"name": "HSE06 supercell at one k-point, with the atoms relaxed from where r²SCAN+rVV10 left them after a search in PBEsol, and corrected for its size", "program": "VASP 6.6.1, with our DFT code for the band gap and the permittivities, and pydefect 0.10.1 for the correction", "known_error": "Twelve levels of V to Ni in five semiconductors, none an oxide or halide, lay 0.2 eV too near the valence band on average and up to 0.75; those tests had no relaxation in the hybrid and no 4d or 5d guest. This method failed a later check on impurities of many sorts, though it would have passed without the cases in Ge. It missed 11 of 52 measured levels, and we allowed at most a fifth. With each missed one put at a band edge, it was off by 17% of the gap on average, and a guess of mid-gap by 24%. That leaves out 54 more, which it hadn't settled or hadn't been run for. Of the 33 in hosts other than Ge it missed 2, and was off by 9%, against that guess's 24%."}, "notes": ["Charges from +2 to −2 were calculated, in a supercell of 96 atoms whose images lie 9.9 Å apart. There, at one mean-value k-point, away from Γ, VASP relaxed 15 defect structures with PBEsol, and then, with r²SCAN+rVV10, the best at each charge that the defect held. A relaxation stops, often at its first step in the second functional, once it is predicted to gain under 4 meV more in the first or 8 meV in the second, and that gain is counted. One that runs out of steps may have up to 50 meV left. The size correction (after Kumagai and Oba) uses a static permittivity of 3.2 to 6.3 by axis.", "Each charge's spin was chosen at a k-point that splits degenerate levels, and in PBEsol unless another came close there, so a higher one may be the true one. An electron that might trap itself beside it wasn't sought. Only the nearest neighbours are listed, so longer bonds may be left out.", "Spin–orbit coupling is left out, though it is strong in the 5d shell of Au, so any level or spin that involves that shell is less sure.", "The remaining notes are on the crystal's structure and ground state.", "The gap in r²SCAN+rVV10 is typically 20 to 30% too narrow, by our tests."], "caution": "Some of these results are doubtful; see the notes after them.", "structure": {"cell": {"a": 2.501, "c": 6.526}, "sites": [["B", "2c", "1/3", "2/3", 0.25], ["N", "2d", "1/3", "2/3", 0.75]], "relaxed_in": "r²SCAN+rVV10", "starting_structure": "a measured one from the Crystallography Open Database"}, "values": {"stable_charges": null, "transition_levels": null}, "ground_state": {"method": "r²SCAN+rVV10", "program": "our DFT code", "energy_above_hull_meV_per_atom": 0, "magnetic_order": "none"}, "notes_on_the_results": {"notes": ["The defect's levels aren't settled, since at a charge of +2 the whole cell rearranged. Started from the same rearrangement, the perfect supercell gains nothing that matters in PBEsol, so the rearrangement is the defect's own, and reaches too far for this cell. The study goes on without counting those runs of the defect, so none of the numbers below is settled.", "VASP then relaxed the perfect cell and six of the defect's structures in HSE06, on the same lattice but without dispersion forces. The perfect cell's atoms hardly moved. The valence-band top is the perfect cell's highest level, moved by r²SCAN's step from its k-point to the true top, and the gap of 5.5 eV is HSE06's by our DFT code.", "As the Fermi level rises through the gap, the defect's charge goes from +1 to 0, then −1, then −2. (+1/0) lies 0.89 eV above the valence-band top and 4.63 eV below the conduction-band bottom. (0/−1) lies 2.88 eV above the valence-band top and 2.64 eV below the conduction-band bottom. (−1/−2) lies 4.01 eV above the valence-band top and 1.51 eV below the conduction-band bottom.", "Counting from the valence-band top, the study from r²SCAN+rVV10's energies, in the same gap, has (+1/0) at 1.06 eV; (0/−1) at 2.92 eV; (−1/−2) at 4.13 eV.", "At a charge of 0, with two unpaired electrons and 86% of the atoms' spin on one Au and three N, it has 4 N at 2.04 to 2.23 Å, where B had 3 N at 1.44 Å, and lies 1.3 Å off the site. At a charge of −1, with one unpaired electron and 71% of the atoms' spin on one N and one Au, it has 4 N at 2.11 to 2.21 Å and 2 B at 2.47 to 2.50 Å, where B had 3 N at 1.44 Å, and lies 1.3 Å off the site. At a charge of +1, with one unpaired electron and 82% of the atoms' spin on two N and one Au, it has 4 N at 1.93 to 2.21 Å, where B had 3 N at 1.44 Å, and lies 1.4 Å off the site. At a charge of −2, it has 4 N at 2.16 to 2.19 Å and 3 B at 2.41 to 2.49 Å, where B had 3 N at 1.44 Å, and lies 1.4 Å off the site.", "The defect's own relaxation in HSE06 gained 0.07 eV at +2, 0.04 eV at +1, 0.04 eV at 0, 0.03 eV at −1 and 0.03 eV at −2.", "At a charge of −1 the defect can capture a hole from the valence-band top, which frees 2.88 eV. Its luminescence isn't settled, since its levels aren't, so these numbers are only for information. The atoms then move, by 3.7 amu^½ Å in mass-weighted distance, and give 0.38 eV to phonons, so the emission peaks at 2.50 eV. Of that relaxation, 0.13 eV is the correction for the cell's size, mostly for the ions' polarisation beyond it. The motion and its forces are only those within the cell. By the forces that set off that motion, the phonons' mean energy is 123 meV, and so the Huang–Rhys factor is 3.1. That makes the band 0.51 eV wide at half its height in the cold, and 0.52 eV at 300 K. The two states' parabolas cross 4.1 eV up, which is the classical barrier to capture without light. Any error in HSE06's gap passes into these energies.", "At a charge of +2 at least one starting structure didn't settle, or rearranged the whole cell, and is left out. Where Au has a partly filled d or f shell, its levels are less sure, since its starting structures and spins come from semilocal functionals, and a hybrid too can misplace such a shell.", "These further numbers aren't settled. Another state at a charge of +2 isn't counted, since the whole cell rearranged before the hybrid's own relaxation. If it is counted, then by HSE06's own states, at +2, +1, 0, −1 and −2, the uncounted state at a charge of +2 misses being stable by 0.21 eV.", "No functional gave this defect settled charges or levels, so there are none to compare. The defect wasn't calculated in DD-RSH-CAM.", "Across a series of dopants on B's site in this crystal, r²SCAN+rVV10, HSE06 and DD-RSH-CAM mostly agree on the trend of the levels that all three give as values. Among 12 dopants, 66 pairs of those levels have the same charges and lie at least 5% of the gap apart in some functional, and all three put 54 of these pairs in the same order. That leaves out any level that one of them doesn't settle, on which they may agree less. On whether a dopant can turn positive, negative, both or neither anywhere in the gap, they agree for 9 of the 9 whose stable charges all three give."]}, "run_times": {"this_property": ["Our DFT code, r²SCAN single point, 2 runs (4 atoms): 3 s (324 k-points) and 7 s (1,350 k-points) on 4 vCPUs.", "Our DFT code, r²SCAN single point with band energies, 4 runs (4 atoms): from 2 s (720 k-points, bands at 4 k-points) to 4 s (324 k-points, bands at 140 k-points) on 4 vCPUs, summing to 12 s.", "Our DFT code, HSE06 single point with band energies (4 atoms, 192 k-points, bands at 6 k-points): 12 s on 16 vCPUs (AMD EPYC).", "Our DFT code, r²SCAN DFPT Γ-point phonons, permittivity and Born charges with their ground state (4 atoms, 324 k-points, further k-points of its own for the field's response): 8 s on 4 vCPUs (Intel Xeon 6975P-C).", "pydefect, finite-size charge corrections, 23 runs: 2 to 4 s each on 4 vCPUs, summing to 62 s.", "Its runs, timed or not, include those on the perfect crystal, and the semilocal search for the defect's structures."]}}